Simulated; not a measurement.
{"formula": "Sr7GeN6", "space_group": "Pbcn", "property": "elastic stiffness", "method": {"name": "r²SCAN, from the stresses under strains of about 1% with the atoms relaxed, at 0 K", "program": "dft", "known_error": "In our tests of r²SCAN on semiconductors and insulators without moments, the bulk modulus was typically 6% from the measured one (167 crystals), and the shear modulus 4%, mostly too high (57)."}, "notes": ["The constants are the independent ones, in Voigt's notation, with x along a and y in the plane of a and b.", "The first three moduli are a polycrystal's, as Hill's means of Reuss's and Voigt's bounds, and they give the sound speeds and the Debye temperature. The hydrostatic bulk modulus is a single crystal's, in the limit of zero pressure. The minimum conductivity is Cahill's estimate of what vibrations alone would carry in the same solid fully disordered, at high temperature, and isn't the crystal's.", "An elastically stable crystal can still have unstable vibrations.", "The remaining notes are on the crystal's structure and ground state.", "The gap in r²SCAN is typically 20 to 30% too narrow, by our tests."], "structure": {"cell": {"a": 11.555, "b": 6.565, "c": 13.832}, "sites": [["Sr", "4c", 0, 0.0624, 0.25], ["Sr", "8d", 0.0383, 0.2367, 0.5211], ["Sr", "8d", 0.205, 0.3914, 0.1228], ["Sr", "8d", 0.2253, 0.3555, 0.8741], ["Ge", "4c", 0, 0.5725, 0.25], ["N", "8d", 0.0448, 0.4043, 0.3559], ["N", "8d", 0.1264, 0.2572, 0.7091], ["N", "8d", 0.1661, 0.0945, 0.9975]], "relaxed_in": "r²SCAN", "starting_structure": "a measured one from the Crystallography Open Database"}, "values": {"bulk_modulus_GPa": 67.2, "shear_modulus_GPa": 42.1, "young_modulus_GPa": 105, "poisson_ratio": 0.24, "elastically_stable": true, "elastic_constants_GPa": {"C11": 109, "C12": 32.1, "C13": 48.8, "C22": 139, "C23": 36.4, "C33": 124, "C44": 39.9, "C55": 49.2, "C66": 39.3}, "density_g_per_cm3": 4.87, "hydrostatic_bulk_modulus_GPa": 67.1, "bulk_modulus_bounds_GPa": [67.1, 67.4], "shear_modulus_bounds_GPa": [41.6, 42.7], "universal_anisotropy_index": 0.13, "bulk_over_shear_modulus": 1.6, "young_moduli_along_x_y_z_GPa": [87.4, 125, 98.1], "linear_compressibilities_along_x_y_z_per_TPa": [5.81, 4.69, 4.41], "longitudinal_sound_speed_km_per_s": 5.03, "transverse_sound_speed_km_per_s": 2.94, "mean_sound_speed_km_per_s": 3.26, "debye_temperature_K": 365, "minimum_lattice_thermal_conductivity_W_per_m_K": 0.86}, "ground_state": {"method": "r²SCAN", "program": "dft", "energy_above_hull_meV_per_atom": 0, "magnetic_order": "none"}, "run_times": {"this_property": ["r²SCAN relaxation in a fixed cell for the elastic constants, 7 runs (56 atoms, 24 k-points): from 32 s (3 steps) to 1.8 min (5 steps) on 16 vCPUs (AMD EPYC), summing to 7.3 min."]}}